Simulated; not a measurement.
{"formula": "AgAlTeSe", "space_group": "I2_12_12_1", "property": "Seebeck coefficient against doping and temperature", "of": {"carriers": "electrons"}, "method": {"name": "Boltzmann equation at a constant relaxation time, on r²SCAN's bands with spin–orbit coupling and without rVV10", "program": "The DFT code and BoltzTraP2 26.3.1"}, "notes": ["BoltzTraP2 interpolated the bands from 135 k-points that symmetry leaves distinct, and misses further points near the edges by about 3 meV.", "Each mass is that of one parabolic band with as many electrons and the same conductivity or Seebeck coefficient.", "The values without an axis are for grains of all orientations side by side.", "While one sign of carrier conducts, the coefficient depends on how the relaxation time changes with energy, and not on its length. The second set of values has scattering in proportion to the density of states, which in doped crystals missed measurements by more, nearly always falling short, and sometimes had the wrong sign.", "The highest power factor is sought among the dopings of 10¹⁷ to 10²¹ per cm³ that give the coefficient the carriers' own sign, and leave the Fermi level within 0.5 eV of the gap.", "Doping only moves the Fermi level in the static crystal's bands, which is crude at 10²¹ per cm³. Phonon drag and polarons are left out, and whether the crystal can be so doped or so heated isn't calculated.", "The remaining notes are on the crystal's structure and ground state.", "r²SCAN+rVV10 puts Cu's and Ag's filled d levels too high, so such a compound's gap is typically 0.6 to 1.1 eV too narrow, and can close.", "With spin–orbit coupling a gap in r²SCAN+rVV10 is usually too narrow, so it needn't be nearer the real one than the gap without."], "caution": "Some of these results are doubtful; see the notes after them.", "values": {"net_doping_per_cm3": [1e+18, 1e+19, 1e+20, 1e+21], "seebeck_coefficient_microvolt_per_K": {"300 K": [-267, -103, -29, null], "600 K": [-359, -176, -57, null], "900 K": [-417, -227, -87, null]}, "seebeck_coefficient_with_scattering_by_density_of_states_microvolt_per_K": {"300 K": [-216, -65, -8, null], "600 K": [-302, -123, -18, null], "900 K": [-354, -166, -31, null]}, "seebeck_coefficient_by_axis_microvolt_per_K": {"a": {"300 K": [-268, -103, -29, null], "600 K": [-359, -176, -57, null], "900 K": [-417, -227, -88, null]}, "b": {"300 K": [-268, -104, -29, null], "600 K": [-360, -176, -58, null], "900 K": [-418, -228, -88, null]}, "c": {"300 K": [-267, -103, -28, null], "600 K": [-359, -175, -56, null], "900 K": [-416, -226, -86, null]}}, "conductivity_over_relaxation_time_1e18_per_ohm_m_s": {"300 K": [0.16, 1.5, 11, null], "600 K": [0.14, 1.4, 10, null], "900 K": [0.13, 1.3, 10, null]}, "conductivity_over_relaxation_time_by_axis_1e18_per_ohm_m_s": {"a": {"300 K": [0.15, 1.4, 10, null], "600 K": [0.14, 1.3, 10, null], "900 K": [0.13, 1.2, 9.8, null]}, "b": {"300 K": [0.15, 1.4, 10, null], "600 K": [0.14, 1.3, 10, null], "900 K": [0.13, 1.2, 9.8, null]}, "c": {"300 K": [0.17, 1.6, 11, null], "600 K": [0.16, 1.5, 11, null], "900 K": [0.14, 1.4, 11, null]}}, "undoped_seebeck_coefficient_microvolt_per_K": {"900 K": -660}, "undoped_seebeck_coefficient_with_scattering_by_density_of_states_microvolt_per_K": {"900 K": -824}, "undoped_seebeck_coefficient_by_axis_microvolt_per_K": {"a": {"900 K": -619}, "b": {"900 K": -656}, "c": {"900 K": -701}}, "undoped_conductivity_over_relaxation_time_1e18_per_ohm_m_s": {"900 K": 0.00056}, "undoped_conductivity_over_relaxation_time_by_axis_1e18_per_ohm_m_s": {"a": {"900 K": 0.00055}, "b": {"900 K": 0.00054}, "c": {"900 K": 0.00059}}, "undoped_carriers_of_each_sign_per_cm3": {"900 K": 3800000000000000.0}, "fermi_level_above_the_conduction_band_bottom_eV": {"300 K": [-0.01, 0.09, 0.37, null], "600 K": [-0.08, 0.06, 0.36, null], "900 K": [-0.18, 0.02, 0.34, null]}, "conductivity_mass_in_electron_masses": {"300 K": [0.18, 0.19, 0.26, null], "600 K": [0.2, 0.21, 0.27, null], "900 K": [0.21, 0.22, 0.28, null]}, "seebeck_mass_in_electron_masses": {"300 K": [0.17, 0.17, 0.2, null], "600 K": [0.18, 0.18, 0.21, null], "900 K": [0.18, 0.19, 0.22, null]}, "highest_power_factor_over_relaxation_time_1e10_W_per_m_K2_s": {"300 K": 1.6, "600 K": 4.4, "900 K": 8.0}, "doping_at_that_power_factor_per_cm3": {"300 K": 6e+18, "600 K": 2e+19, "900 K": 4e+19}, "seebeck_coefficient_at_that_power_factor_microvolt_per_K": {"300 K": -136, "600 K": -134, "900 K": -132}, "gap_of_these_bands_eV": 1.49}, "structure": {"cell": {"a": 6.078, "b": 6.281, "c": 11.382}, "sites": [["Ag", "4c", 0, 0.25, 0.1107], ["Al", "4c", 0, 0.25, 0.6164], ["Te", "4a", 0.7328, 0, 0.25], ["Se", "4b", 0.25, 0.9593, 0]], "relaxed_in": "r²SCAN+rVV10", "starting_structure": "a calculated one, made by putting other elements into a structure from the Materials Project or the Crystallography Open Database and relaxing it with the learned potential PET-OMat"}, "ground_state": {"method": "r²SCAN+rVV10", "program": "dft", "energy_above_hull_meV_per_atom": 27, "magnetic_order": "none"}, "notes_on_the_results": {"notes": ["The bands have a gap of 1.49 eV, against a gap of 1.63 eV without spin–orbit coupling.", "Within 0.3 eV of their bottom, the conduction bands have minima at Γ (one valley).", "The undoped values hang on the gap, and the coefficient above all on the assumption that electrons and holes have the same relaxation time. At 900 K they hold only for a perfect crystal, since a real one's defects can outnumber so few carriers. At 900 K the coefficient can be tens of μV/K off, since the sums count no state over 18 kT from the Fermi level. At 300 and 600 K the gap is too wide for the sums to give them.", "A null Seebeck coefficient at one doping is where the Fermi level would lie over 0.5 eV beyond the gap, which wasn't calculated."], "on_the_method": {"known_error": "In our only tests with gaps over 1 eV in r²SCAN, on three oxides and TiCoSb, whose gaps reach 2.2 eV, it fell short of all 14 measured coefficients, typically by a third."}}, "run_times": {"this_property": ["r²SCAN single point, 2 runs (8 atoms): 12 s (48 k-points) and 19 s (180 k-points) on 4 vCPUs (AMD EPYC).", "r²SCAN single point with band energies, 2 runs (8 atoms, 48 k-points): 9 s (bands at 4 k-points) and 21 s (bands at 76 k-points) on 4 vCPUs (AMD EPYC).", "r²SCAN+SOC single point with band energies, 3 runs (8 atoms, 48 k-points): from 16 s (bands at 39 k-points) to 32 s (bands at 82 k-points) on 16 vCPUs (AMD EPYC), summing to 70 s.", "r²SCAN+SOC single point with band energies (8 atoms, 48 k-points, bands at 4 k-points): 24 s on 4 vCPUs (AMD EPYC).", "BoltzTraP2, band interpolation and Boltzmann transport (8 atoms, 10 bands, 135 irreducible k-points): 10 s on 4 vCPUs (Intel Xeon).", "BoltzTraP2, band interpolation and search for valleys (8 atoms, 10 bands, 135 irreducible k-points): 8 s on 4 vCPUs (Intel Xeon).", "Together these used 26 vCPU-minutes."]}}